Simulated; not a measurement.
{"formula": "Sc5TiPt6", "space_group": "Immm", "property": "electric field gradients and quadrupole couplings", "method": {"name": "r²SCAN", "program": "our DFT code", "known_error": "In our tests on 74 crystals, 83 quadrupole couplings of various elements lay typically 10% from the measured ones, and within 25% four times in five, though small ones can be far off."}, "notes": ["The gradients are for atoms at rest. Vzz is the tensor's principal value of largest size. A coupling is the size of eQVzz/h, for the isotope's tabulated quadrupole moment Q (Stone, IAEA, INDC(NDS)-0833, 2021). A site's number counts its element's sites in the structure's order. The gradients are calculated with harder PAW data than usual, which can change the gradients at elements other than Pt by about a tenth.", "Spin–orbit coupling is left out, which can move the gradients at and beside Pt. In our tests it moved some heavy elements' by next to nothing, and Bi's in Bi₂Se₃ by over half."], "caution": "Some of these results are doubtful; see the notes after them.", "structure": {"cell": {"a": 4.589, "b": 6.533, "c": 14.001}, "sites": [["Sc", "2a", 0, 0, 0], ["Sc", "4i", 0, 0, 0.328], ["Sc", "4j", 0.5, 0, 0.1656], ["Ti", "2d", 0.5, 0, 0.5], ["Pt", "4h", 0, 0.2307, 0.5], ["Pt", "8l", 0, 0.2613, 0.1542]], "relaxed_in": "r²SCAN", "starting_structure": "a calculated one from the Alexandria database"}, "values": {"sites": {"Sc1": {"Vzz_1e21_V_per_m2": 1.51, "asymmetry": 0.24, "isotope": "45Sc", "quadrupole_coupling_size_MHz": 8.01, "highest_NQR_line_MHz": 1.71}, "Sc2": {"Vzz_1e21_V_per_m2": -0.89, "asymmetry": 0.25, "isotope": "45Sc", "quadrupole_coupling_size_MHz": 4.75, "highest_NQR_line_MHz": 1.01}, "Sc3": {"Vzz_1e21_V_per_m2": 0.45, "asymmetry": 0.57, "isotope": "45Sc", "quadrupole_coupling_size_MHz": 2.37, "highest_NQR_line_MHz": 0.491}, "Ti": {"Vzz_1e21_V_per_m2": -0.7, "asymmetry": 0.75, "isotope": "49Ti", "quadrupole_coupling_size_MHz": 4.16, "highest_NQR_line_MHz": 0.838}}}, "ground_state": {"method": "r²SCAN", "program": "our DFT code", "energy_above_hull_meV_per_atom": 50, "magnetic_order": "none"}, "notes_on_the_results": {"notes": ["At Pt1, a coarser mesh of k-points changes the gradient by 12%.", "At Pt2, a coarser mesh of k-points changes the gradient by 23%.", "By Löwdin's projections, Pt1's d orbitals hold 9.02 electrons, and dxy + dx²−y² − (dxz + dyz)/2 − dz² is +0.04, with z along the axis of Vzz; Pt2's d orbitals hold 9.03 electrons, and dxy + dx²−y² − (dxz + dyz)/2 − dz² is +0.02, with z along the axis of Vzz. These counts move charge from anions to cations, so they compare only between sites with like neighbours, and to about 0.03 electron. A positive imbalance makes Vzz more positive, but uneven p orbitals, which aren't counted, often outweigh it.", "The gradient at Pt1 and Pt2 is what is left of large parts that cancel. In our repeats of gradients over 0.3 × 10²¹ V/m² that passed our other checks, our DFT code's and VASP's sizes differed by over a quarter at 3 of 36 sites of Pd and 12 of 55 of Pt.", "At Sc1, Sc2, Sc3 and Ti, a coarser mesh of k-points may change the gradient by up to a quarter, or by 0.04 × 10²¹ V/m² where it is small."]}, "run_times": {"this_property": ["Our DFT code, r²SCAN single point with electric field gradients, 2 runs (12 atoms, 800 eV cutoff): 34 s (960 k-points) and 52 s (480 k-points) on 16 vCPUs (Intel Xeon).", "Our DFT code, r²SCAN single point (12 atoms, 480 k-points): 14 s on 16 vCPUs (Intel Xeon).", "Together these used 27 vCPU-minutes."]}}